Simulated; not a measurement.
{"material": "amorphous SiO₂/largely crystalline HfO₂ with an oxide layer of 75% Mo and 25% Pa", "family": "dipole layers between amorphous silica and largely crystalline hafnia", "design": {"dopant": "Pa", "codopant": "Mo", "share": 75}, "added_cations_1e14_per_cm2": {"Mo": 5.44, "Pa": 1.81}, "method": "Learned potentials made this structure. NEP89 quenched the two films, and PET-MAD relaxed them, and then, with every mass set to 25 u, melted the middle of the stack at 5000 K, held it at 3200 K for 4.5 ps, cooled it to 1400 K in 9 ps and then to 100 K, and relaxed it. r²SCAN at 500 eV (PAW, Γ point, dipole correction) then relaxed it for up to 12 steps, towards 0.12 eV/Å. Atoms tagged 0 stayed where the potentials put them, and those tagged 2 moved as one body. The undoped stacks' and crystalline oxides' values were calculated beforehand in the DFT code, with the same PAW files. A threshold shift is the vacuum step of a blank, which is the same stack with a layer of HfO₂, less this stack's.", "check_against_measurements": "This method missed its check: for six elements, differences between mean shifts were 0.32 V off, where 0.25 was allowed and predicting no change gives 0.44. That supports a large change's direction, and not its size. The other quantities are unchecked. No measured shift was compared for Mo. No measured shift was compared for Pa.", "limits": "There is no silicon channel, gate metal or fixed charge, and the layer was put at the interface by hand. The potentials have no explicit long-range electrostatics. PET-MAD's energies favour large dipoles more than r²SCAN's do, so it probably exaggerates differences between layers. The slab's free faces can set its gap. The melt's height is fixed by an assumed volume for each oxide, which the added thickness mostly repeats.", "note": "This is one small glass. Its step scatters from glass to glass by 0.6 to 1.2 V, depending on the layer, so only the mean of many is a prediction. A state's shares are as the DFT code divides it among the atoms, and another division would give other shares.", "zero_of_the_shifts": "The blank only adds HfO₂ to HfO₂, which should shift nothing, yet its vacuum step lies 0.26 ± 0.05 V from that of the stack with no layer, for an unknown cause. So the zero of these shifts is unsure by about that much, and those from the blank were mostly more negative than the measured ones. This layer's mean shift is negative from the blank and positive from the stack with no layer, so the calculation doesn't show which way it moves a threshold.", "threshold_shift_of_all_cells_V": {"mean": -0.238, "standard_error": 0.08, "cells": 124, "mean_from_the_stack_with_no_layer": 0.026}, "r2SCAN": {"vacuum_step_hafnia_less_silica_eV": -1.358, "slab_gap_eV": 2.455, "highest_filled_state_shares": {"O": 0.94, "Si": 0.0, "Hf": 0.05, "Mo": 0.0, "Pa": 0.01}, "lowest_empty_state_shares": {"O": 0.37, "Si": 0.0, "Hf": 0.05, "Mo": 0.58, "Pa": 0.0}, "threshold_shift_V": -0.566, "largest_force_left_eV_per_angstrom": 0.115, "dopants": {"Mo": {"effective_coordination_number": 4.04, "oxygen_bond_angstrom": 1.792, "share_of_its_oxygens_on_Si": 0.23, "share_of_its_oxygens_on_Hf": 0.42}, "Pa": {"effective_coordination_number": 5.44, "oxygen_bond_angstrom": 2.188, "share_of_its_oxygens_on_Si": 0.0, "share_of_its_oxygens_on_Hf": 0.67}}, "Si_O_Si_bridges": 44, "oxygens_on_one_Si": 8, "O_O_bonds": 0}, "structure_from_the_learned_potentials": {"cell_angstrom": [10.5, 10.5, 31.0], "elements": "O O O O O Si O Si O O O O Si O Si O Si O Si O O O O Si O Si Si Si O Si O O O Si O Si Si O Si Si O O Si O O Si O Si O O O O O O O Si Si O O O O Si O O O O O O Si O O Si O O O O Hf O Hf Hf Hf Hf O O O O O O O Hf O O O O O O Hf O Hf Hf O O O O O O Hf O O O O Hf O Hf O O O Hf O Hf O O O O Hf O O O O O Hf Hf Hf O O Hf Hf O O Hf O Hf Hf Hf O O O Mo O O O Mo O Mo O O O Mo O Mo O O O Pa O O O O Mo Pa O O O O O", "tags": "1110100010101001100111111110100100011111110100100011001110100000010000101121112222212122212111212212111121221121212122222211221222121111121121121111111111111111111111111111111", "positions_angstrom": [[3.433, 2.12, 9.888], [2.062, 7.844, 10.171], [7.973, 5.59, 12.305], [7.817, 4.798, 8.247], [9.912, 2.116, 13.613], [1.522, 1.25, 6.497], [5.402, 3.393, 7.99], [4.64, 0.647, 6.628], [6.242, 9.592, 12.844], [2.52, 8.545, 5.677], [4.119, 4.836, 9.985], [1.077, 5.396, 6.977], [4.251, 0.756, 9.632], [9.558, 6.74, 8.209], [8.636, 4.002, 7.091], [9.404, 1.093, 9.599], [2.171, 10.201, 12.655], [3.071, 0.876, 6.383], [10.462, 2.067, 8.85], [3.608, 9.518, 12.271], [1.036, 9.125, 12.261], [7.725, 7.048, 9.807], [4.607, 1.006, 13.548], [8.363, 8.375, 10.481], [8.712, 0.076, 12.324], [0.725, 8.048, 11.09], [4.947, 10.421, 12.396], [1.106, 8.886, 6.394], [5.991, 5.781, 14.136], [4.436, 5.568, 5.995], [0.708, 10.421, 5.934], [0.831, 2.757, 10.093], [4.964, 9.688, 5.994], [10.241, 6.297, 6.789], [1.336, 2.779, 5.891], [7.815, 9.319, 13.061], [4.037, 4.675, 11.592], [7.66, 9.812, 10.111], [2.193, 2.403, 10.927], [8.361, 0.65, 10.744], [0.138, 6.708, 11.804], [9.428, 5.007, 10.314], [2.011, 4.146, 6.523], [7.743, 2.018, 11.404], [1.316, 8.785, 8.021], [4.153, 4.334, 8.475], [9.954, 8.592, 10.213], [5.995, 3.208, 6.466], [0.04, 7.7, 6.011], [4.352, 5.691, 7.616], [10.431, 4.586, 16.119], [8.21, 9.129, 14.579], [7.597, 3.036, 6.36], [9.241, 5.176, 6.122], [3.088, 10.141, 9.616], [9.534, 5.506, 11.857], [6.706, 4.871, 13.031], [9.753, 3.099, 7.832], [8.193, 8.119, 12.075], [5.626, 4.54, 5.601], [3.855, 8.33, 7.916], [4.02, 8.399, 6.286], [4.667, 7.1, 5.55], [5.421, 1.825, 5.862], [1.115, 1.322, 8.042], [5.229, 0.537, 10.906], [2.792, 3.655, 7.877], [5.012, 0.698, 8.212], [2.661, 8.774, 8.938], [3.067, 4.83, 5.481], [2.806, 3.604, 11.842], [8.626, 5.834, 9.177], [10.232, 10.23, 19.381], [2.779, 3.138, 21.203], [2.256, 2.047, 25.517], [10.369, 7.781, 20.388], [1.723, 6.792, 20.357], [5.766, 0.604, 21.946], [7.506, 8.445, 25.09], [2.255, 5.858, 23.995], [0.506, 8.446, 25.093], [0.506, 3.194, 25.092], [7.506, 6.972, 23.702], [9.211, 0.036, 21.811], [0.505, 9.696, 23.508], [5.488, 3.172, 21.256], [0.507, 1.723, 23.703], [5.757, 7.3, 25.516], [0.506, 4.446, 23.51], [4.03, 8.705, 21.549], [9.254, 9.739, 25.464], [1.967, 8.403, 21.668], [1.945, 6.051, 18.456], [0.527, 1.672, 20.802], [9.255, 2.047, 25.516], [0.361, 4.927, 20.162], [4.007, 8.445, 25.094], [7.505, 1.722, 23.702], [4.13, 1.528, 21.03], [5.755, 5.858, 23.994], [1.874, 8.635, 19.015], [2.164, 5.469, 21.907], [5.846, 5.614, 21.94], [7.349, 0.47, 19.706], [2.256, 7.298, 25.519], [7.621, 5.178, 19.713], [5.755, 0.609, 23.992], [9.256, 7.298, 25.518], [8.879, 2.982, 21.214], [2.471, 0.446, 21.869], [4.004, 4.444, 23.511], [0.795, 3.527, 21.517], [7.505, 9.696, 23.506], [4.079, 6.282, 14.402], [4.004, 9.695, 23.509], [3.779, 6.901, 20.605], [2.253, 9.74, 25.467], [2.255, 0.61, 23.993], [0.506, 6.973, 23.703], [9.256, 0.61, 23.991], [5.756, 2.049, 25.517], [5.755, 4.49, 25.469], [5.364, 0.614, 16.034], [3.134, 10.4, 16.82], [7.506, 3.194, 25.093], [4.006, 1.722, 23.704], [1.091, 7.996, 16.624], [4.005, 6.971, 23.706], [7.504, 4.445, 23.509], [2.253, 4.489, 25.469], [7.242, 4.122, 21.458], [9.256, 5.859, 23.994], [7.251, 9.781, 21.37], [4.308, 10.065, 20.122], [2.234, 3.495, 17.753], [0.006, 8.52, 18.271], [4.108, 4.871, 21.284], [9.255, 4.488, 25.466], [9.7, 9.766, 16.821], [0.689, 9.99, 21.252], [5.756, 9.74, 25.466], [0.495, 4.518, 18.1], [9.238, 1.533, 19.747], [4.006, 3.194, 25.094], [9.891, 2.924, 18.515], [8.939, 5.873, 21.791], [5.149, 3.276, 17.021], [8.271, 1.998, 13.306], [9.976, 6.873, 14.63], [3.877, 8.036, 15.114], [4.439, 1.778, 19.06], [8.098, 10.221, 16.237], [3.174, 2.405, 15.462], [0.303, 5.424, 14.581], [3.71, 5.99, 12.45], [4.779, 8.546, 18.021], [5.931, 8.389, 21.776], [8.772, 6.535, 20.077], [9.611, 6.51, 18.366], [3.662, 0.811, 15.264], [2.232, 0.018, 14.246], [7.466, 3.585, 13.734], [7.047, 9.182, 17.148], [5.324, 0.139, 18.168], [7.811, 1.195, 17.122], [4.415, 4.733, 19.24], [7.619, 1.005, 14.58], [5.567, 4.239, 12.041], [3.904, 4.239, 17.615], [3.022, 8.021, 17.158], [10.236, 4.567, 13.006], [3.918, 5.651, 16.434], [2.034, 5.712, 14.545], [1.921, 1.094, 11.845], [7.833, 8.0, 20.088]]}, "structure_after_r2SCAN": {"cell_angstrom": [10.5, 10.5, 31.0], "elements": "O O O O O Si O Si O O O O Si O Si O Si O Si O O O O Si O Si Si Si O Si O O O Si O Si Si O Si Si O O Si O O Si O Si O O O O O O O Si Si O O O O Si O O O O O O Si O O Si O O O O Hf O Hf Hf Hf Hf O O O O O O O Hf O O O O O O Hf O Hf Hf O O O O O O Hf O O O O Hf O Hf O O O Hf O Hf O O O O Hf O O O O O Hf Hf Hf O O Hf Hf O O Hf O Hf Hf Hf O O O Mo O O O Mo O Mo O O O Mo O Mo O O O Pa O O O O Mo Pa O O O O O", "tags": "1110100010101001100111111110100100011111110100100011001110100000010000101121112222212122212111212212111121221121212122222211221222121111121121121111111111111111111111111111111", "positions_angstrom": [[3.435, 2.126, 9.886], [2.068, 7.835, 10.161], [7.966, 5.598, 12.292], [7.817, 4.798, 8.247], [9.888, 2.162, 13.593], [1.522, 1.25, 6.497], [5.402, 3.393, 7.99], [4.64, 0.647, 6.628], [6.257, 9.598, 12.83], [2.52, 8.545, 5.677], [4.127, 4.837, 9.979], [1.077, 5.396, 6.977], [4.246, 0.758, 9.632], [9.558, 6.74, 8.209], [8.636, 4.002, 7.091], [9.396, 1.097, 9.587], [2.182, 10.195, 12.654], [3.071, 0.876, 6.383], [10.462, 2.067, 8.85], [3.617, 9.512, 12.253], [1.042, 9.129, 12.24], [7.734, 7.054, 9.805], [4.604, 1.005, 13.534], [8.367, 8.389, 10.469], [8.709, 0.101, 12.311], [0.726, 8.059, 11.067], [4.952, 10.422, 12.391], [1.106, 8.886, 6.394], [5.994, 5.847, 14.105], [4.436, 5.568, 5.995], [0.708, 10.421, 5.934], [0.829, 2.748, 10.097], [4.964, 9.688, 5.994], [10.241, 6.297, 6.789], [1.336, 2.779, 5.891], [7.834, 9.336, 13.052], [4.027, 4.697, 11.586], [7.654, 9.821, 10.102], [2.196, 2.406, 10.932], [8.349, 0.664, 10.733], [0.135, 6.715, 11.767], [9.424, 5.0, 10.31], [2.011, 4.146, 6.523], [7.726, 2.031, 11.38], [1.316, 8.785, 8.021], [4.153, 4.334, 8.475], [9.956, 8.612, 10.195], [5.995, 3.208, 6.466], [0.04, 7.7, 6.011], [4.352, 5.691, 7.616], [10.424, 4.697, 16.097], [8.25, 9.152, 14.564], [7.597, 3.036, 6.36], [9.241, 5.176, 6.122], [3.079, 10.147, 9.606], [9.529, 5.518, 11.85], [6.692, 4.893, 13.027], [9.753, 3.099, 7.832], [8.211, 8.135, 12.065], [5.626, 4.54, 5.601], [3.855, 8.33, 7.916], [4.02, 8.399, 6.286], [4.667, 7.1, 5.55], [5.421, 1.825, 5.862], [1.115, 1.322, 8.042], [5.232, 0.534, 10.898], [2.792, 3.655, 7.877], [5.012, 0.698, 8.212], [2.661, 8.774, 8.938], [3.067, 4.83, 5.481], [2.798, 3.626, 11.833], [8.626, 5.834, 9.177], [10.317, 10.276, 19.387], [2.892, 3.195, 21.192], [2.358, 2.106, 25.506], [10.449, 7.8, 20.374], [1.818, 6.842, 20.328], [5.87, 0.679, 21.935], [7.608, 8.504, 25.078], [2.356, 5.917, 23.983], [0.607, 8.505, 25.081], [0.608, 3.253, 25.081], [7.608, 7.03, 23.69], [9.295, 0.113, 21.796], [0.607, 9.755, 23.496], [5.598, 3.257, 21.233], [0.608, 1.782, 23.691], [5.858, 7.358, 25.505], [0.608, 4.505, 23.498], [4.111, 8.792, 21.527], [9.355, 9.798, 25.452], [2.046, 8.476, 21.621], [2.072, 6.085, 18.412], [0.624, 1.732, 20.789], [9.356, 2.106, 25.504], [0.489, 4.964, 20.146], [4.108, 8.503, 25.082], [7.606, 1.781, 23.69], [4.258, 1.605, 20.984], [5.857, 5.917, 23.983], [1.924, 8.65, 18.971], [2.258, 5.53, 21.894], [5.947, 5.69, 21.925], [7.424, 0.516, 19.683], [2.357, 7.357, 25.507], [7.717, 5.25, 19.682], [5.856, 0.668, 23.98], [9.357, 7.356, 25.506], [8.952, 3.034, 21.193], [2.593, 0.501, 21.846], [4.105, 4.503, 23.5], [0.92, 3.581, 21.507], [7.607, 9.754, 23.495], [4.086, 6.394, 14.342], [4.105, 9.753, 23.497], [3.864, 6.974, 20.603], [2.355, 9.798, 25.455], [2.356, 0.668, 23.981], [0.608, 7.031, 23.692], [9.357, 0.669, 23.98], [5.857, 2.108, 25.505], [5.856, 4.549, 25.457], [5.358, 0.804, 16.032], [3.21, 10.403, 16.852], [7.607, 3.253, 25.081], [4.107, 1.781, 23.692], [1.11, 8.047, 16.609], [4.107, 7.03, 23.694], [7.605, 4.504, 23.498], [2.354, 4.548, 25.458], [7.352, 4.211, 21.433], [9.357, 5.918, 23.982], [7.337, 9.838, 21.357], [4.435, 10.139, 20.09], [2.216, 3.584, 17.695], [0.049, 8.572, 18.248], [4.212, 4.947, 21.274], [9.357, 4.547, 25.454], [9.732, 9.826, 16.816], [0.786, 10.079, 21.243], [5.858, 9.799, 25.454], [0.481, 4.597, 18.082], [9.314, 1.581, 19.747], [4.107, 3.253, 25.082], [9.936, 2.983, 18.501], [9.02, 5.941, 21.778], [4.989, 3.482, 16.912], [8.252, 2.023, 13.284], [10.047, 6.959, 14.538], [3.88, 8.152, 15.035], [4.601, 1.843, 19.025], [8.137, 10.269, 16.204], [3.066, 2.382, 15.408], [0.334, 5.487, 14.547], [3.711, 6.043, 12.395], [4.807, 8.625, 17.995], [6.005, 8.468, 21.792], [8.84, 6.618, 20.075], [9.692, 6.557, 18.354], [3.656, 0.824, 15.257], [2.24, -0.014, 14.245], [7.432, 3.601, 13.73], [7.05, 9.224, 17.061], [5.401, 0.181, 18.121], [7.802, 1.226, 17.104], [4.45, 4.796, 19.237], [7.625, 1.019, 14.57], [5.547, 4.252, 12.052], [3.815, 4.452, 17.611], [3.057, 8.063, 17.115], [10.241, 4.594, 13.001], [3.92, 5.875, 16.408], [2.078, 5.732, 14.516], [1.938, 1.095, 11.849], [7.92, 8.103, 20.054]]}, "run_times": ["melt and quench of 2 cells with the learned potential PET-MAD, 64 runs (175 atoms): 2,319 to 5,600 s each on 4 vCPUs (AMD EPYC, Intel Xeon).", "r²SCAN relaxation, 127 runs (175 atoms): 278 to 2,631 s each on 16 vCPUs (AMD EPYC, Intel Xeon).", "HSE06 single point, 4 runs (175 atoms): 526 to 1,227 s each on 16 vCPUs (AMD EPYC, Intel Xeon)."]}